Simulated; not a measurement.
{"formula": "CeYAs2", "space_group": "R-3m", "property": "relaxed structure and formation energy", "method": {"name": "r²SCAN+rVV10", "program": "dft", "known_error": "On compounds with a large volume per atom in our tests, it missed measured formation enthalpies by 0.06 eV per atom and volumes by 1.7% on average. Its competing phases and elements may have used any of our builds. Put on one zero, their energies agreed within 0.13 meV per atom in nine of ten, but about one magnetic run in fifty ended in another state."}, "notes": ["A learned potential took the relaxation's first steps, and DFT finished it. No distortion of lower symmetry was looked for, except any that an order of spins or orbitals brings, so the crystal may be unstable against one.", "The hull is built from a list of measured and predicted phases of these elements, in the same method. Most of those were relaxed by a learned potential and then loosely by DFT, which in a few left the potential's cell as it was.", "In our tests the cohesive energies of 22 transition metals missed by 0.4 eV per atom on average, and a compound carries its elements' errors in proportion.", "The states at the Fermi level are averaged over about 0.1 eV.", "Our list of phases has no other structure of this formula, so none was compared.", "r²SCAN leaves the 4f electron of trivalent Ce at the Fermi level, which can make an insulator a metal. A partly filled 4f shell has several states in r²SCAN, and a calculation can end in one that is up to 0.1 eV per atom above the lowest.", "r²SCAN+rVV10 can give a metal moments that are too large, or that the real one lacks, and can choose the wrong order.", "The moment on Ce is the spin alone, without the orbital moment, which opposes the spin and is usually larger."], "caution": "Some of these results are doubtful; see the notes after them.", "values": {"formation_energy_eV_per_atom": -1.772, "energy_above_hull_meV_per_atom": 2, "cohesive_energy_eV_per_atom": 5.48, "band_gap_eV": 0.0, "states_at_fermi_level_per_eV_per_atom": 0.65, "unenhanced_sommerfeld_coefficient_mJ_per_K2_per_mol_of_atoms": 1.53, "density_g_per_cm3": 6.05, "volume_Å3_per_atom": 25.99, "magnetic_order": "ferromagnetic", "kind_of_order_is_decided_in_this_method": false, "net_moment_μB_per_formula_unit": 0.89, "dimensions_of_bonding": 3, "is_polar": false, "nearest_neighbours_Å": {"Y–As": 2.93, "Ce–As": 2.99}, "neighbours": {"Ce": "6 As at 2.99 Å [CeAs₆ octahedron]", "Y": "6 As at 2.93 Å [YAs₆ octahedron]", "As": "3 Y at 2.93 Å and 3 Ce at 2.99 Å"}, "lowest_mixture_of_other_formulas": [{"formula": "YAs", "space_group": "Fm-3m", "share_of_atoms": 0.5, "formation_energy_eV_per_atom": -1.831, "structure_is_from": "the Materials Project"}, {"formula": "CeAs", "space_group": "Fm-3m", "share_of_atoms": 0.5, "formation_energy_eV_per_atom": -1.717, "structure_is_from": "the Materials Project"}], "energy_above_that_mixture_meV_per_atom": 2}, "structure": {"cell": {"a": 4.191, "c": 20.51}, "sites": [["Ce", "3a", 0, 0, 0], ["Y", "3b", 0, 0, 0.5], ["As", "6c", 0, 0, 0.2473]], "relaxed_in": "r²SCAN+rVV10", "before_relaxation": {"source": "a calculated one from the Open Quantum Materials Database", "space_group": "R-3m", "cell": {"a": 4.235, "c": 20.702}, "sites": [["Ce", "3a", 0, 0, 0], ["Y", "3b", 0, 0, 0.5], ["As", "6c", 0, 0, 0.2456]]}}, "notes_on_the_results": {"notes": ["Another state ties with parallel spins, which are shown by convention.", "Through its 6 As, Ce shares edges with 6 Ce and 6 Y, and corners with 6 Y. Through its 6 As, Y shares edges with 6 Ce and 6 Y, and corners with 6 Ce.", "The formation energy is relative to fcc Ce, hcp Y (ferromagnetic in r²SCAN+rVV10, unlike the real metal; the moments lower that metal by about 40 meV per Y atom) and grey As.", "The relaxed crystal is itself among the listed phases, one from OQMD.", "The magnetic order is undecided, since the lowest states are too close to rank with confidence."]}, "run_times": {"relaxation_and_ground_state": ["The learned potential PET-MAD, first guess at the structure, which DFT may not use (4 atoms): 11 s on 4 vCPUs (AMD EPYC).", "r²SCAN+rVV10 single point, 6 runs: from 5 s (4 atoms, 338 k-points, light settings) to 16 s (8 atoms, 169 k-points, spin-polarised, light settings) on 4 vCPUs, summing to 64 s.", "r²SCAN+rVV10 single point, 4 runs (spin-polarised): from 11 s (8 atoms, 196 k-points, light settings) to 50 s (8 atoms, 1,024 k-points) on 16 vCPUs (Intel Xeon), summing to 1.8 min.", "r²SCAN+rVV10 relaxation, 2 runs (4 atoms, spin-polarised): 8 s (392 k-points, 4 steps) and 66 s (2,048 k-points, 5 steps) on 16 vCPUs (Intel Xeon).", "r²SCAN+rVV10 single point with band energies (4 atoms, 2,048 k-points, bands at 213 k-points, spin-polarised): 14 s on 16 vCPUs (Intel Xeon).", "Together these used 58 vCPU-minutes."]}}